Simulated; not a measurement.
{"formula": "CuCoAs2O7", "space_group": "P1", "property": "piezoelectric response", "method": {"name": "r²SCAN+U (U = 2.3 eV on Co), from the Berry phases and stresses of strained cells, the Born charges and the vibrations at Γ, at 0 K, with those charges from Berry phases, and with the electronic permittivity in HSE06, in its magnetic order", "program": "dft", "known_error": "In our tests of r²SCAN on three crystals like wurtzite, d₃₃ was 2 to 20% from the measured one, and a soft crystal's coefficients, or those whose electrons' and atoms' parts largely cancel, can be much further off; none of those tests was on a magnet."}, "notes": ["Perturbation theory here doesn't take r²SCAN with spin, so the electronic permittivity, on which k² and g rest in part, is HSE06's. In our tests HSE06's electronic permittivity was 5% below the measured one in MnO, and 7 to 25% below PBEsol+U's in four oxides.", "The coefficients are the independent ones of one domain, in Voigt's notation, with x along a and y in the plane of a and b. e is for a held strain, and d for a free crystal. Both change sign in the inverted crystal.", "The remaining notes are on the crystal's structure and ground state.", "r²SCAN binds monovalent Cu in oxides too weakly against divalent Cu and the metal, by about 0.1 eV for each Cu atom in our test against measurement. So it makes Cu₂O unstable against CuO and Cu, though the real one is stable.", "r²SCAN+U can choose the wrong magnetic order, or give one to a crystal that really has none."], "caution": "The crystal's structure or ground state is in some doubt; see the notes after the results.", "values": {"largest_longitudinal_e_C_per_m2": 1.41, "largest_longitudinal_d_pC_per_N": 12.7, "largest_shear_d_pC_per_N": 18.4, "size_of_hydrostatic_d_pC_per_N": 6.5, "largest_longitudinal_g_mV_m_per_N": 96.2, "largest_thickness_coupling_k2_percent": 10.2, "largest_shear_thickness_coupling_k2_percent": 7.3, "largest_clamped_film_e31f_C_per_m2": 1.01, "largest_harvesting_figure_GPa": 8.2, "e_C_per_m2": {"e11": -0.87, "e12": -0.14, "e13": -0.67, "e14": 0.17, "e15": -0.64, "e16": 0.16, "e21": 0.14, "e22": 0.31, "e23": 0.3, "e24": -0.21, "e25": 0.27, "e26": 0.02, "e31": -0.19, "e32": -0.12, "e33": 0.0, "e34": 0.19, "e35": -0.16, "e36": -0.16}, "d_pC_per_N": {"d11": -7.2, "d12": 4.4, "d13": -3.3, "d14": 4.0, "d15": -14.8, "d16": 1.9, "d21": -0.5, "d22": 1.2, "d23": 1.5, "d24": -4.9, "d25": 6.1, "d26": 0.1, "d31": -1.6, "d32": 0.2, "d33": 1.0, "d34": 4.4, "d35": -4.2, "d36": -2.8}}, "structure": {"cell": {"a": 4.807, "b": 5.418, "c": 5.405, "alpha": 103.19, "beta": 98.29, "gamma": 100.97}, "sites": [["Cu", "1a", 0, 0, 0], ["Co", "1a", 0.0714, 0.59, 0.3518], ["As", "1a", 0.4813, 0.4736, 0.8858], ["As", "1a", 0.6785, 0.0249, 0.4668], ["O", "1a", 0.259, 0.3424, 0.0609], ["O", "1a", 0.3346, 0.6129, 0.6798], ["O", "1a", 0.3526, 0.8834, 0.2835], ["O", "1a", 0.6282, 0.2144, 0.7563], ["O", "1a", 0.7917, 0.6816, 0.0722], ["O", "1a", 0.8652, 0.2112, 0.308], ["O", "1a", 0.8962, 0.861, 0.6084]], "relaxed_in": "r²SCAN+U (U = 2.3 eV on Co)", "starting_structure": "a calculated one from the Open Quantum Materials Database"}, "ground_state": {"method": "r²SCAN+U", "program": "dft", "energy_above_hull_meV_per_atom": 34, "magnetic_order": "antiferromagnetic"}, "notes_on_the_results": {"notes": ["Elastic constants, with the atoms free and no field: C₁₁ = 157, C₁₂ = 96.6, C₁₃ = 78.0, C₂₂ = 183, C₂₃ = 81.4, C₃₃ = 154, C₄₄ = 48.0, C₅₅ = 47.6 and C₆₆ = 63.2 GPa, among others.", "The longitudinal e is largest in size along (x, y, z) = (0.84, −0.22, 0.51), at −1.41 C/m². Of that, −0.14 comes from the electrons with the atoms held, and −1.27 from the atoms' shifts, to which the vibration at 70 cm⁻¹ (64% Cu and 24% O, by kinetic energy) gives −1.02.", "A plate's most nearly longitudinal thickness vibration has a coupling k² of up to 10.2%, with the plate's normal along (x, y, z) = (0.80, −0.24, 0.55). Along it, the static permittivity with the cell held is 13.0, and the stiffness against stretching is 152 GPa. A shear thickness vibration's k² is up to 7.3%, with the normal along (x, y, z) = (0.93, 0.34, 0.11). Its motion is along (x, y, z) = (0.36, −0.64, 0.68), with an e of 0.69 C/m² in size and a stiffness at zero field of 50.9 GPa. The static permittivity along that normal is 13.4.", "In a film that its substrate holds in the plane, the transverse coefficient e₃₁,f, which is the charge on its faces for a stretch in the plane, is up to 1.01 C/m² in size, with the film's normal along (x, y, z) = (−0.74, 0.49, 0.46). With that normal, e₃₁,f is +1.01 C/m² for a stretch along (x, y, z) = (0.51, −0.04, 0.86), against +0.05 for one across that. Of the +1.01, −0.02 comes from the electrons with the atoms held, and +1.03 from the atoms' shifts, to which the vibration at 70 cm⁻¹ (64% Cu and 24% O, by kinetic energy) gives +0.57. The harvesting figure e₃₁,f²/ε is up to 8.2 GPa, with the normal along (x, y, z) = (−0.69, 0.55, 0.47), where the film's relative permittivity is 13.9.", "In size, the largest longitudinal d is 12.7 pC/N, along (x, y, z) = (0.85, −0.14, 0.51). The largest voltage coefficient g of a plate with electrodes on its faces, which is d over the free crystal's permittivity, both along its normal, is 96.2 mV m/N, along (x, y, z) = (0.75, −0.18, 0.63). The largest shear coefficient of any cut is 18.4 pC/N in size, with the field along (x, y, z) = (0.85, −0.52, 0.08), and the shear in a plane that contains the field. The hydrostatic coefficient, which is the polarisation that an equal pressure on all sides gives, is 6.5 pC/N in size.", "For comparison, the crystal was relaxed again and calculated wholly in PBEsol, with a U of 3.32 eV on Co and 7 eV on Cu. Its volume there is 0.5% smaller. Its gap on the k-mesh is then 1.02 eV. That gives a largest longitudinal e of 1.52 C/m² and d of 17.7 pC/N. That relaxation, and any run in PBEsol with phonons or Berry phases, count in this record's times, but not in its values.", "The remaining notes are on the crystal's structure and ground state.", "The crystal's relaxation moved far from the starting structure.", "The crystal has moments on Cu, which has no U, and in our tests on such compounds the gap in r²SCAN+U was typically a third of HSE06's."]}, "run_times": {"this_property": ["r²SCAN+U finite-difference Γ-point phonons with their ground state (22 atoms, 100 k-points, spin-polarised): 31 min on 16 vCPUs (AMD EPYC).", "r²SCAN+U single point with Berry-phase polarisation, 80 runs (22 atoms, spin-polarised): from 38 s to 2.6 min (both of those: 144 k-points) on 16 vCPUs, summing to 1.9 h.", "HSE06 single point (22 atoms, 40 k-points, spin-polarised): 18 min on 16 vCPUs (AMD EPYC).", "HSE06 DFPT permittivity and Born charges with their ground state (22 atoms, 40 k-points, further k-points of its own for the field's response, spin-polarised): 15 min on 32 vCPUs (AMD EPYC).", "PBEsol+U single point, 4 runs (22 atoms, spin-polarised): from 17 s (24 k-points, light settings) to 38 s (40 k-points) on 4 vCPUs (AMD EPYC), summing to 1.8 min.", "PBEsol+U single point (22 atoms, 168 k-points, spin-polarised): 39 s on 16 vCPUs (AMD EPYC).", "PBEsol+U search for the lowest filling of the orbitals, 2 runs (22 atoms, 12 k-points, spin-polarised, light settings): 17 s to 2.8 min each on 4 vCPUs (AMD EPYC).", "PBEsol+U relaxation (22 atoms, 40 k-points, spin-polarised, 8 steps): 51 s on 16 vCPUs (AMD EPYC).", "PBEsol+U single point with band energies, 3 runs (22 atoms, 168 k-points, spin-polarised): from 38 s (bands at 15 k-points) to 62 s (bands at 139 k-points) on 16 vCPUs (AMD EPYC), summing to 2.3 min.", "PBEsol+U DFPT Γ-point phonons, permittivity and Born charges with their ground state (22 atoms, 100 k-points, 400-point k-mesh for the field's response in a reduced basis, spin-polarised): 81 min on 32 vCPUs (Intel Xeon).", "PBEsol+U single point with Berry-phase polarisation, 13 runs (22 atoms, 144 k-points, spin-polarised): 32 to 87 s each on 16 vCPUs, summing to 9.4 min.", "Together these used 99 vCPU-hours."]}}